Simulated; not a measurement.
{"formula": "V2Se9", "space_group": "C2/c", "property": "core-level shift in X-ray photoemission", "of": {"line": "V 2p", "reference": "vanadium, in space group 229"}, "method": {"name": "r²SCAN without spin–orbit coupling, with a core electron taken out of one atom in a supercell of 88 atoms, and the valence electrons relaxed (ΔSCF). Our own script subtracts the reference crystal's result", "program": "VASP 6.6.1, with our DFT code and pydefect 0.10.1 for a charged supercell's images", "known_error": "Our only tests on magnets were ten lines of Fe, Co, Ni, NiO, Co₃Sn₂S₂, CuBi₂O₄ and VN (to which r²SCAN gives moments), of which divalent Cu's lay 1.5 eV below the measured one, and the others from 0.7 below to 0.4 above, while in ionic oxides without moments most lines were about 1 eV too high."}, "notes": ["The hole leaves the supercell charged. The screening part includes a correction of +0.16 eV for its periodic images, with the electrons' permittivity of 7.5 to 12.5 that our DFT code gives in PBEsol+U.", "Counted from the valence band's top, as the known error's measurements of such crystals are too, a shift tells as much of that top as of the atom's charge. Counted from the Fermi level, as most spectra are, the line would lie higher by up to that top's real distance from the conduction band. The top is r²SCAN's, whose error differs between kinds of state, so a small shift between two crystals with unlike tops may be the functional's.", "A positive shift is a higher binding energy than the reference's. The initial-state part is from the level's depth in the ground state, and the screening part is positive where the hole is screened less well than in the reference. Satellites, vibrations and surfaces are left out.", "The level's depth is from the crystal's own cell, and the screening part from two runs of the supercell with the same settings, with the hole and without. There the hole's atom is a species of its own, and the others may have softer PAW files.", "The reference was calculated at its measured structure.", "The remaining notes are on the crystal's structure and ground state.", "Without a U, the gap in r²SCAN+rVV10 of a compound with moments on an open d shell can be several times too narrow.", "r²SCAN+rVV10 can choose the wrong magnetic order, or give one to a crystal that really has none."], "values": {"binding_energy_from_the_valence_band_top_eV": 512.84, "binding_energy_shift_eV": 0.74, "initial_state_part_eV": 0.32, "screening_part_eV": 0.42, "counted_from": "the valence band's top", "reference_counted_from": "the Fermi level"}, "structure": {"cell": {"a": 10.705, "b": 12.462, "c": 8.146, "beta": 94.73}, "sites": [["V", "8f", 0.1261, 0.2328, 0.4117], ["Se", "4e", 0, 0.0852, 0.25], ["Se", "8f", 0.0599, 0.1512, 0.9609], ["Se", "8f", 0.1011, 0.3109, 0.1093], ["Se", "8f", 0.1658, 0.341, 0.676], ["Se", "8f", 0.2396, 0.4139, 0.4441]], "relaxed_in": "r²SCAN+rVV10", "starting_structure": "a calculated one from the Materials Project"}, "ground_state": {"method": "r²SCAN+rVV10", "program": "our DFT code", "energy_above_hull_meV_per_atom": 0, "magnetic_order": "antiferromagnetic"}, "notes_on_the_results": {"notes": ["The spins were started in the crystal's antiferromagnetic order. The reference, vanadium, is calculated with no moments allowed, so any shift includes what the moments themselves do. The calculated moment on V, if it is real, would split the line into a multiplet. That is left out, since the level is averaged over both spins, so a spectrum's tallest peak may lie elsewhere. The hole changes its atom's valence moment from 1.0 to 2.1 μB. A real line then has satellites, and this is the energy of its best screened part."]}, "run_times": {"this_property": ["Our DFT code, PBEsol+U DFPT permittivity and Born charges with their ground state (44 atoms, 36 k-points, further k-points of its own for the field's response, spin-polarised): 8.2 min on 16 vCPUs (AMD EPYC).", "pydefect, image-charge correction: 2 s on 4 vCPUs (AMD EPYC).", "Its runs, timed or not, include those on its reference."]}}